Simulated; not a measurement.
{"subject": "A step of wet etching: the Si–N bond of Si(SiH₃)₃–NHSiH₃, attacked in water by HF with H₃O⁺, with 3 further water molecules", "context": "The cluster is a free molecule that stands for one site of silicon-rich nitride, with no lattice to hold it. The etchant is met in acidified HF. Clusters and etchants are crossed systematically, so this needn't be a workable etch, and one step's rate isn't a film's etch rate.", "cluster_smiles": "[SiH3][Si:1]([SiH3])([SiH3])[NH:2][SiH3]", "etchant_smiles": "[FH:3].[OH3+]", "numbered_atoms": "1 is the centre, 2 leaves it, and 3 or an atom like it attacks. Protons on N, O, S and halogens are free to move, so the names are of the starting forms.", "total_charge": 1, "method": {"search": "A learned potential (OrbMol-v2), with a correction for the solvent that we fitted to DFT, searched at random for the complexes, intermediates and saddles, with protons passing directly or by way of the other molecules. It kept only paths on which the named etchant breaks the named bond, though a water may bind the centre too, and which leave the cluster's other bonds whole. So an attack by another of the molecules, on another bond or on a capping group may be faster. Most of that search ran on a quicker network that we taught to copy the potential, which then refined the lowest. All structures are closed shells, so no path by way of radicals, or of the solid's own electrons and holes, was searched.", "structures_and_vibrations": "B3LYP-D4 in PySCF, in a C-PCM continuum of water with SMD's radii (but at least 2 Å for metals), then converged the lowest candidates, followed each saddle downhill to both its ends by relaxations in short steps, and gave the vibrations, by differences of its forces. Its basis is def2-SVP on H to F, and def2-TZVP on heavier atoms without the main groups' f functions, with diffuse functions on N, chalcogens and halogens. Every structure, vibration and energy here is from DFT or beyond. ", "energies": "Final energies are single points by PySCF, in the def2-TZVPD basis with density fitting, in SMD's continuum of water at 25 °C, with SMD18's radii for Br and I and at least 2 Å for each metal. Elements past Kr have def2's scalar-relativistic core potentials, and there is no other relativity, no spin–orbit coupling and no counterpoise correction. The second continuum is C-PCM, with 1.2 times the van der Waals radii (1.32 Å for H, and at least 2.4 Å for metals) and no surface tensions. The values in a vacuum are on the same structures. There most ions with two or more negative charges don't bind their last electrons, which only the basis holds in. CCSD(T) is a composite estimate of its basis limit in a vacuum, with ωB97M-V's solvation energy added: Hartree–Fock in quadruple zeta, MP2's correlation extrapolated from triple and quadruple zeta (both by PySCF), and Psi4's DLPNO-CCSD(T) less its local MP2 in triple zeta, with its normal cut-offs, but for a tight one on pairs and looser ones on triples. The bases are jun-cc-pV(n+d)Z for H, B to F and Al to Cl, cc-pwCVnZ for the d block, and aug-cc-pwCVnZ less its highest diffuse shell for the heavier p block, with core potentials from Cu on. The d block's outer cores and the heavier p block's d shells are correlated, and other cores are frozen. On 14 small reactions of ours, the local approximation was 0.014 eV (0.6% of their mean size) from canonical CCSD(T) on average, and at most 0.04 eV (3%), and bound every complex a little too weakly.", "charges_and_bond_orders": "Charges, Wiberg's bond orders (both in intrinsic atomic orbitals) and frontier levels are ωB97M-V's in SMD. Atoms are numbered by their lines in that point's own structure, and angles are in degrees.", "free_energies": "A free energy adds to each method's energy the zero-point and thermal terms of a rigid rotor and harmonic oscillator, with Grimme's free-rotor entropy for soft modes, at 1 mol/L. Each state is the lowest arrangement that was found for it, with no symmetry number or entropy of conformers, so values are for one bond. Changes of conformer and of hydrogen bonds, the moves of protons away from an intermediate's centre or within the reactants' and products' complexes, and a metal's uptake of water are all taken to be fast.", "barriers_and_rates": "The barrier is the largest rise in free energy along the path, from the separate reactants, their complex, or any intermediate that is reached before that rise's top. B3LYP-D4, with estimated thermal terms, judges which minima off the path are so reached. But where such a minimum seemed deep enough to raise the barrier, and its way in lay within about 30 kJ/mol of that top, ωB97M-V at 25 °C settles it for all methods. Every method's barrier is along the path that is lowest by ωB97M-V, which needn't be its own lowest. Rates are Eyring's, with no tunnelling or recrossing. The continuum is that of pure water at 25 °C at every temperature, which is a rough stand-in for a hot or concentrated bath, and its own entropy is counted in the energy. Bringing molecules together costs a gas's entropy here, so a barrier from the separate reactants probably grows too fast with temperature, by roughly 15 kJ/mol in 100 K, and these rates give no reliable activation energy."}, "known_errors": "These calculations missed their check against measurements, in every method. On 31 measured rates of molecules in water, ωB97M-V's barriers are 13 kJ/mol (17%) off on average, which is over a hundredfold in rate. It orders 49 of 53 clearly different pairs of molecules' rates rightly, but its differences are about as far off as the measured ones are large. Against 19 etch rates of Si, Ge and their compounds, each taken as one site's barrier, it's 27 kJ/mol (30%) off, and orders only 16 of 21 clear pairs rightly, so it doesn't predict selectivities. Its 22 activation energies are 30 kJ/mol (51%) too low on average. No molecule tested an oxidation, fluoride's attack on Si, or any bond of Si or Ge but Si–O, and nothing tested HfO₂, ZrO₂, a low-k film or any III–V compound but AlN. For Si–N bonds, ωB97M-V's barriers are 38 kJ/mol (40%) too low on average against six etch rates of silicon nitride, and they wrongly make it faster than silica in dilute HF. In our own tests, three new searches in place of the one, with an earlier and less thorough way of following them up, moved 102 barriers by 4 kJ/mol (6%) on average, 13 of them by over 10, and by at most 26. Converging and vibrating the structures again in a triple-zeta basis on every atom moved 21 smaller cases' barriers by 1.2 kJ/mol (1.4%) on average, and by at most 4. The forces leave out the grid's response. Adding it, on a finer grid, moved 34 structures' free energies by 0.3 kJ/mol on average (0.4% of a typical barrier), and by at most 3.", "separate_reactants": {"about": "The zero of every level is the cluster alone at 1 mol/L, and the etchant together with its waters at 1 mol/L, each in the continuum. That leaves out the coming together of HF and H₃O⁺ from a dilute bath, whose free energy is +21 kJ/mol by ωB97M-V at 1 mol/L, from three waters round each.", "cluster": {"centre": "Si3", "centre's_charge": 0.42, "centre's_neighbours": [{"atoms": "Si3–N2", "group": "NH(Si), which leaves", "length_ang": 1.745, "bond_order": 0.82, "charge": -1.16, "hydrogen_bonds_accepted": 0}, {"atoms": "Si3–Si4", "group": "SiH₃", "length_ang": 2.355, "bond_order": 0.95, "charge": 0.36, "angle_from_the_leaving_atom": 111}, {"atoms": "Si3–Si5", "group": "SiH₃", "length_ang": 2.349, "bond_order": 0.98, "charge": 0.38, "angle_from_the_leaving_atom": 111}, {"atoms": "Si3–Si6", "group": "SiH₃", "length_ang": 2.351, "bond_order": 0.96, "charge": 0.38, "angle_from_the_leaving_atom": 110}], "highest_filled_eV": -8.79, "lowest_empty_eV": 0.885}, "etchant_with_its_waters": {"molecules": "HF + H₃O⁺ + 3 H₂O", "highest_filled_eV": -12.274, "imaginary_modes_counted_as_real_per_cm": ["30i"]}}, "mechanism": "associative: the centre takes a new group, and the bond breaks afterwards", "lowest_path_found": [{"point": "the reactants' complex", "molecules": "Si₅H₁₄N⁺ + HF + 4 H₂O", "free_energy_at_25_C_kJ_per_mol": {"ωB97M-V": 11.8, "PBE0-D3(BJ)": 12.3, "r²SCAN-D4": 19.7, "LC-ωPBE-D3(BJ)": 10.5, "ωB97M-V in C-PCM": 9.2}, "energy_without_thermal_terms_by_ωB97M-V_kJ_per_mol": -51.9, "centre": "Si2", "centre's_charge": 0.29, "centre's_neighbours": [{"atoms": "Si2–N5", "group": "NH₂(Si), which leaves", "length_ang": 1.861, "bond_order": 0.68, "charge": -0.93, "hydrogen_bonds_accepted": 0}, {"atoms": "Si2–Si1", "group": "SiH₃", "length_ang": 2.352, "bond_order": 0.98, "charge": 0.43, "angle_from_the_leaving_atom": 106}, {"atoms": "Si2–Si3", "group": "SiH₃", "length_ang": 2.353, "bond_order": 0.98, "charge": 0.42, "angle_from_the_leaving_atom": 107}, {"atoms": "Si2–Si4", "group": "SiH₃", "length_ang": 2.35, "bond_order": 0.98, "charge": 0.42, "angle_from_the_leaving_atom": 107}]}, {"point": "saddle 1", "what": "Between the two ends of its descents, Si2–F7 forms, H29 moves from O9 to O8 and H32 moves from F7 to O9.", "unstable_mode_per_cm": "122i", "that_mode_mostly_changes": ["Si2–F7", "F7–H32", "O9–H32"], "free_energy_at_25_C_kJ_per_mol": {"ωB97M-V": 12.7, "PBE0-D3(BJ)": 24.5, "r²SCAN-D4": 25.5, "LC-ωPBE-D3(BJ)": 13.4, "ωB97M-V in C-PCM": 11.1}, "energy_without_thermal_terms_by_ωB97M-V_kJ_per_mol": -51.8, "centre": "Si2", "centre's_charge": 0.33, "centre's_neighbours": [{"atoms": "Si2–N5", "group": "NH₂(Si), which leaves", "length_ang": 1.932, "bond_order": 0.57, "charge": -0.93, "hydrogen_bonds_accepted": 0}, {"atoms": "Si2–Si1", "group": "SiH₃", "length_ang": 2.344, "bond_order": 0.98, "charge": 0.42, "angle_from_the_leaving_atom": 100}, {"atoms": "Si2–Si3", "group": "SiH₃", "length_ang": 2.344, "bond_order": 0.98, "charge": 0.43, "angle_from_the_leaving_atom": 102}, {"atoms": "Si2–Si4", "group": "SiH₃", "length_ang": 2.344, "bond_order": 0.97, "charge": 0.43, "angle_from_the_leaving_atom": 101}, {"atoms": "Si2–F7", "group": "F", "length_ang": 2.388, "bond_order": 0.12, "charge": -0.6, "hydrogen_bonds_accepted": 1, "angle_from_the_leaving_atom": 180}], "other_changing_bonds": [{"atoms": "F7–H32", "length_ang": 1.161, "bond_order": 0.38}, {"atoms": "O8–H29", "length_ang": 1.566, "bond_order": 0.17}, {"atoms": "O9–H29", "length_ang": 1.021, "bond_order": 0.66}, {"atoms": "O9–H32", "length_ang": 1.184, "bond_order": 0.44}]}, {"point": "intermediate 1", "what": "an adduct", "molecules": "Si₅H₁₄NF + H₃O⁺ + 3 H₂O", "free_energy_at_25_C_kJ_per_mol": {"ωB97M-V": -5.6, "PBE0-D3(BJ)": 6.1, "r²SCAN-D4": 6.2, "LC-ωPBE-D3(BJ)": -1.4, "ωB97M-V in C-PCM": -1.6}, "energy_without_thermal_terms_by_ωB97M-V_kJ_per_mol": -76.5, "centre": "Si2", "centre's_charge": 0.44, "centre's_neighbours": [{"atoms": "Si2–N5", "group": "NH₂(Si), which leaves", "length_ang": 2.19, "bond_order": 0.36, "charge": -0.95, "hydrogen_bonds_accepted": 0}, {"atoms": "Si2–Si1", "group": "SiH₃", "length_ang": 2.35, "bond_order": 0.97, "charge": 0.4, "angle_from_the_leaving_atom": 91}, {"atoms": "Si2–Si3", "group": "SiH₃", "length_ang": 2.35, "bond_order": 0.97, "charge": 0.4, "angle_from_the_leaving_atom": 91}, {"atoms": "Si2–Si4", "group": "SiH₃", "length_ang": 2.351, "bond_order": 0.97, "charge": 0.39, "angle_from_the_leaving_atom": 91}, {"atoms": "Si2–F7", "group": "F", "length_ang": 1.844, "bond_order": 0.36, "charge": -0.61, "hydrogen_bonds_accepted": 2, "angle_from_the_leaving_atom": 180}]}, {"point": "held point 1", "what": "No lower saddle was found for this part, in which Si2–N5 breaks. In its place this is the structure relaxed with Si2–N5 held apart, from which DFT falls to the bonded side when it's let go.", "force_left_on_that_bond_eV_per_ang": 0.06, "free_energy_at_25_C_kJ_per_mol": {"ωB97M-V": 3.3, "PBE0-D3(BJ)": 15.6, "r²SCAN-D4": 12.9, "LC-ωPBE-D3(BJ)": 10.6, "ωB97M-V in C-PCM": 6.3}, "energy_without_thermal_terms_by_ωB97M-V_kJ_per_mol": -57.3, "centre": "Si2", "centre's_charge": 0.51, "centre's_neighbours": [{"atoms": "Si2–N5", "group": "NH₂(Si), which leaves", "length_ang": 3.818, "bond_order": 0, "charge": -1.04, "hydrogen_bonds_accepted": 0}, {"atoms": "Si2–Si1", "group": "SiH₃", "length_ang": 2.363, "bond_order": 0.97, "charge": 0.38, "angle_from_the_leaving_atom": 68}, {"atoms": "Si2–Si3", "group": "SiH₃", "length_ang": 2.357, "bond_order": 0.97, "charge": 0.39, "angle_from_the_leaving_atom": 78}, {"atoms": "Si2–Si4", "group": "SiH₃", "length_ang": 2.356, "bond_order": 0.97, "charge": 0.4, "angle_from_the_leaving_atom": 79}, {"atoms": "Si2–F7", "group": "F", "length_ang": 1.679, "bond_order": 0.56, "charge": -0.57, "hydrogen_bonds_accepted": 1, "angle_from_the_leaving_atom": 174}]}, {"point": "the products' complex", "molecules": "Si₄H₉F + SiH₆N⁺ + 4 H₂O", "free_energy_at_25_C_kJ_per_mol": {"ωB97M-V": -44.5, "PBE0-D3(BJ)": -29.4, "r²SCAN-D4": -30.1, "LC-ωPBE-D3(BJ)": -35.6, "ωB97M-V in C-PCM": -51.3}, "energy_without_thermal_terms_by_ωB97M-V_kJ_per_mol": -112.7, "centre": "Si2", "centre's_charge": 0.54, "centre's_neighbours": [{"atoms": "Si2–N5", "group": "NH₃(Si), which leaves", "length_ang": 4.623, "bond_order": 0, "charge": -0.79, "hydrogen_bonds_accepted": 0}, {"atoms": "Si2–Si1", "group": "SiH₃", "length_ang": 2.357, "bond_order": 0.97, "charge": 0.38}, {"atoms": "Si2–Si3", "group": "SiH₃", "length_ang": 2.354, "bond_order": 0.97, "charge": 0.39}, {"atoms": "Si2–Si4", "group": "SiH₃", "length_ang": 2.356, "bond_order": 0.97, "charge": 0.39}, {"atoms": "Si2–F7", "group": "F", "length_ang": 1.671, "bond_order": 0.56, "charge": -0.61, "hydrogen_bonds_accepted": 0}]}], "barrier": {"at_25_C_kJ_per_mol": {"ωB97M-V": 12.7, "PBE0-D3(BJ)": 24.5, "r²SCAN-D4": 25.5, "LC-ωPBE-D3(BJ)": 13.4, "ωB97M-V in C-PCM": 11.1}, "range_over_the_methods_kJ_per_mol": 14.4, "that_range_as_percent_of_ωB97M-V's_barrier": 113, "by_ωB97M-V_it_runs": "from the separate reactants to saddle 1", "its_parts_by_ωB97M-V_kJ_per_mol": {"energy_in_a_vacuum": -101.9, "the_continuum": 50.2, "zero_point_energy": 11.3, "thermal_enthalpy": 2.3, "minus_T_times_entropy": 50.9}, "the_same_rise_by_the_structures'_B3LYP-D4_kJ_per_mol": 27.1}, "rates": [{"celsius": 25, "barrier_by_ωB97M-V_kJ_per_mol": 12.7, "log10_of_the_rate_per_second_with_1_mol_per_L_of_etchant_with_its_parts_together": {"ωB97M-V": 10.6, "PBE0-D3(BJ)": 8.5, "r²SCAN-D4": 8.3, "LC-ωPBE-D3(BJ)": 10.4, "ωB97M-V in C-PCM": 10.8}}, {"celsius": 80, "barrier_by_ωB97M-V_kJ_per_mol": 22.4, "log10_of_the_rate_per_second_with_1_mol_per_L_of_etchant_with_its_parts_together": {"ωB97M-V": 9.5, "PBE0-D3(BJ)": 7.8, "r²SCAN-D4": 7.7, "LC-ωPBE-D3(BJ)": 9.5, "ωB97M-V in C-PCM": 9.8}}], "net_reaction": {"about": "That bond's reaction with the neutral reagent, between separate molecules in the continuum with no explicit water, each at 1 mol/L but for water, which is pure. Against eight measured equilibria, ωB97M-V's net reactions are 28 kJ/mol (109%) too favourable for the four in which HF replaces a borate's OH, and 6 (47%) off on average for the rest. Against the NBS tables (Wagman et al., J. Phys. Chem. Ref. Data 11, Suppl. 2, 1982), ωB97M-V in SMD hydrates a lone HF 14 kJ/mol (43%) too weakly, and a water 4 kJ/mol (16%) too strongly, which by itself makes the side with HF too high.", "smiles": "F + [SiH3]N[Si]([SiH3])([SiH3])[SiH3] >> F[Si]([SiH3])([SiH3])[SiH3] + N[SiH3]", "free_energy_at_25_C_kJ_per_mol": {"ωB97M-V": -58.1, "PBE0-D3(BJ)": -50.4, "r²SCAN-D4": -61.4, "LC-ωPBE-D3(BJ)": -49.5, "CCSD(T)": -54.3, "ωB97M-V in C-PCM": -60.0}, "energy_without_thermal_terms_by_ωB97M-V_kJ_per_mol": -49.9}, "starts_in_the_search": 10872, "series": ["Si–NHSiH₃, with NH₂ or SiH₃ on the centre, in which what changes is the number of SiH₃ groups on the centre", "Si(SiH₃)₃–NHSiH₃ with each etchant"], "structures_ang": {"the separate cluster": ["Si -0.941 2.638 -0.330", "N -0.769 1.188 0.594", "Si 0.033 -0.312 0.204", "Si 2.087 -0.511 1.338", "Si 0.481 -0.467 -2.097", "Si -1.334 -2.131 0.796", "H -2.279 3.240 -0.095", "H 0.078 3.673 -0.004", "H -0.792 2.283 -1.761", "H -1.075 1.261 1.568", "H 3.019 0.579 0.936", "H 1.884 -0.416 2.810", "H 2.740 -1.815 1.044", "H 1.115 -1.794 -2.326", "H -0.758 -0.390 -2.915", "H 1.423 0.585 -2.562", "H -0.614 -3.415 0.575", "H -1.713 -2.051 2.234", "H -2.585 -2.147 -0.010"], "the reactants' complex": ["Si 0.529 0.304 2.724", "Si 1.637 0.296 0.650", "Si 2.730 2.347 0.282", "Si 3.067 -1.556 0.429", "N 0.315 0.127 -0.648", "Si 0.790 0.051 -2.407", "F -2.907 -1.084 1.755", "O -2.639 -1.485 -2.029", "O -1.032 -2.197 0.116", "O -1.511 2.234 -0.159", "O -3.445 0.284 -0.131", "H -0.588 1.281 2.687", "H 1.521 0.719 3.749", "H 0.011 -1.045 3.053", "H 3.422 2.709 1.544", "H 1.723 3.386 -0.055", "H 3.724 2.243 -0.814", "H 2.286 -2.813 0.545", "H 3.766 -1.522 -0.880", "H 4.061 -1.474 1.528", "H -0.364 0.917 -0.512", "H -0.420 0.345 -3.193", "H 1.302 -1.315 -2.623", "H 1.841 1.070 -2.592", "H -0.230 -0.743 -0.406", "H -2.065 -1.959 -1.388", "H -1.354 2.663 0.698", "H -3.316 -2.127 -2.291", "H -0.481 -2.930 0.430", "H -1.631 -1.957 0.856", "H -1.567 2.957 -0.804", "H -3.157 -0.461 0.951", "H -3.216 -0.300 -0.904", "H -2.802 1.034 -0.163"], "saddle 1": ["Si 0.965 0.887 -1.291", "Si -0.677 0.896 0.382", "Si -2.198 2.678 0.299", "Si -1.586 -1.157 1.055", "N 0.403 1.349 1.919", "Si 1.278 2.948 1.917", "F -2.011 0.343 -1.519", "O -0.050 -3.240 -2.299", "O -1.767 -1.447 -3.015", "O 2.089 -0.923 1.658", "O 1.764 -2.926 -0.298", "H 0.634 1.893 -2.330", "H 2.287 1.236 -0.701", "H 1.063 -0.451 -1.920", "H -1.926 3.630 1.412", "H -2.073 3.412 -0.984", "H -3.586 2.172 0.445", "H -1.033 -1.559 2.376", "H -1.287 -2.218 0.067", "H -3.060 -1.020 1.185", "H -0.171 1.275 2.771", "H 2.713 2.655 2.092", "H 0.719 3.742 3.027", "H 1.006 3.573 0.606", "H 1.094 0.566 1.992", "H 0.502 -3.508 -3.050", "H 2.106 -1.423 2.490", "H 0.584 -3.055 -1.559", "H -1.059 -2.117 -2.714", "H -1.478 -1.102 -3.876", "H 3.005 -0.623 1.534", "H -1.873 -0.544 -2.256", "H 1.825 -2.201 0.363", "H 1.797 -3.742 0.226"], "intermediate 1": ["Si -2.100 0.425 -2.085", "Si -0.437 1.119 -0.577", "Si 1.108 2.751 -1.263", "Si -0.220 0.159 1.558", "N -1.759 2.673 0.218", "Si -3.307 2.151 0.970", "F 0.677 -0.187 -1.250", "O 2.386 -3.086 0.323", "O 3.208 -0.758 -0.363", "O 0.241 -2.890 -1.067", "O 1.789 -3.088 2.837", "H -1.568 0.522 -3.470", "H -2.470 -0.993 -1.833", "H -3.333 1.254 -1.999", "H 2.407 2.527 -0.573", "H 0.657 4.139 -0.976", "H 1.343 2.626 -2.727", "H -0.992 0.892 2.598", "H -0.677 -1.255 1.543", "H 1.214 0.173 1.950", "H -1.201 3.215 0.888", "H -3.371 0.675 0.884", "H -4.419 2.761 0.213", "H -3.308 2.588 2.381", "H -1.939 3.321 -0.557", "H 2.803 -2.174 0.093", "H 0.279 -3.335 -1.928", "H 2.143 -3.092 1.314", "H 3.858 -0.774 -1.083", "H 2.374 -0.438 -0.769", "H 1.515 -3.109 -0.221", "H 0.305 -1.930 -1.264", "H 0.843 -2.913 2.974", "H 1.949 -3.948 3.260"], "held point 1": ["Si 0.622 0.176 1.357", "Si -1.383 0.155 0.106", "Si -1.360 -1.416 -1.652", "Si -3.284 0.148 1.497", "N -0.870 -3.120 2.001", "Si -2.348 -3.742 1.389", "F -1.440 1.639 -0.678", "O 3.933 1.785 -0.309", "O 2.184 3.893 -0.659", "O 0.709 2.475 -2.132", "O 2.170 0.435 -1.937", "H 1.309 1.473 1.133", "H 1.517 -0.935 0.950", "H 0.314 0.037 2.804", "H -0.756 -2.691 -1.192", "H -0.533 -0.857 -2.753", "H -2.731 -1.672 -2.162", "H -4.521 -0.128 0.724", "H -3.394 1.489 2.129", "H -3.124 -0.873 2.561", "H -0.832 -2.488 2.797", "H -2.061 -4.967 0.603", "H -3.241 -4.048 2.533", "H -3.100 -2.819 0.487", "H -0.012 -3.111 1.455", "H 3.975 1.443 0.599", "H -0.131 2.282 -1.657", "H 1.272 1.591 -2.125", "H 2.610 4.638 -1.110", "H 2.903 3.237 -0.480", "H 1.264 3.136 -1.543", "H 4.858 1.895 -0.582", "H 2.576 0.134 -2.764", "H 2.905 0.806 -1.389"], "the products' complex": ["Si 1.562 1.469 1.054", "Si 0.016 0.561 2.585", "Si -2.185 1.346 2.306", "Si 0.180 -1.776 2.825", "N 1.305 -1.836 -1.151", "Si 0.915 -3.493 -1.799", "F 0.506 1.167 4.063", "O 1.296 0.195 -3.057", "O -1.108 1.081 -2.020", "O -1.346 3.719 -1.371", "O -0.811 -0.515 0.150", "H 2.425 2.455 1.759", "H 2.438 0.408 0.491", "H 0.880 2.158 -0.068", "H -2.289 2.236 1.120", "H -2.598 2.127 3.505", "H -3.137 0.218 2.136", "H 0.533 -2.115 4.231", "H -1.107 -2.439 2.492", "H 1.235 -2.328 1.935", "H 0.522 -1.445 -0.570", "H 2.073 -3.904 -2.614", "H 0.711 -4.359 -0.623", "H -0.312 -3.318 -2.597", "H 2.150 -1.818 -0.565", "H 0.458 0.606 -2.734", "H 1.439 -1.116 -1.913", "H -1.199 2.044 -1.801", "H -0.995 0.092 -0.616", "H -1.862 0.870 -2.591", "H -0.482 4.160 -1.408", "H -1.599 3.762 -0.435", "H 1.977 0.874 -2.930", "H -1.592 -1.087 0.211"]}, "run_times": ["search by a learned potential (OrbMol-v2) plus a model of solvation (34 atoms): 830 s on 32 vCPUs (Intel Xeon).", "convergence of saddles, with the descents to their ends, by B3LYP-D4 in C-PCM water, in PySCF, 2 runs (34 atoms): 978 to 1,504 s each on 16 vCPUs (AMD EPYC, Intel Xeon).", "relaxation of the lowest candidates by B3LYP-D4 in C-PCM water, in PySCF, 3 runs (34 atoms): 750 to 927 s each on 16 vCPUs (AMD EPYC, Intel Xeon).", "vibrations by B3LYP-D4 in C-PCM water, in PySCF, 5 runs (34 atoms): 837 to 1,507 s each on 32 vCPUs (AMD EPYC, Intel Xeon).", "search by a learned potential (OrbMol-v2) plus a model of solvation, 3 runs (14 to 19 atoms): 19 to 392 s each on 16 vCPUs (AMD EPYC).", "relaxation of the lowest candidates by B3LYP-D4 in C-PCM water, in PySCF (19 atoms): 248 s on 8 vCPUs (AMD EPYC).", "vibrations by B3LYP-D4 in C-PCM water, in PySCF, 2 runs (14 to 19 atoms): 146 to 286 s each on 16 vCPUs (AMD EPYC, Intel Xeon).", "relaxation of the lowest candidates by B3LYP-D4 in C-PCM water, in PySCF, 4 runs (2 to 15 atoms): 12 to 165 s each on 4 vCPUs (AMD EPYC, Intel Xeon).", "vibrations by B3LYP-D4 in C-PCM water, in PySCF, 3 runs (2 to 15 atoms): 7 to 311 s each on 4 vCPUs (AMD EPYC).", "search by a learned potential (OrbMol-v2) plus a model of solvation, 2 runs (2 to 7 atoms): 11 to 22 s each on 4 vCPUs (AMD EPYC).", "def2-TZVPD single points in PySCF, in four functionals in SMD water, and in ωB97M-V also in C-PCM and a vacuum, 5 runs (34 atoms): 727 to 915 s each on 8 vCPUs (AMD EPYC, Intel Xeon).", "def2-TZVPD single points in PySCF, in four functionals in SMD water, and in ωB97M-V also in C-PCM and a vacuum, 5 runs (2 to 19 atoms): 11 to 200 s each on 4 vCPUs (AMD EPYC)."]}